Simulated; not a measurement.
{"formula": "TiW3B4", "space_group": "Pmm2", "property": "plasma frequency and Fermi velocity", "method": {"name": "r²SCAN", "program": "The DFT code and BoltzTraP2 26.3.1", "known_error": "In our tests on 28 metals, its plasma frequencies missed the measured ones by 13% in the median and were mostly too high, most of all in the magnets Fe and FeSn, at 1.7 and 2.6 times the measured."}, "notes": ["BoltzTraP2 interpolated the bands from 420 irreducible k-points. The sums over the Fermi surface are at 300 K, without spin–orbit coupling. The plasma frequency is Drude's, unscreened. All electrons are taken to have one mean free path λ, which isn't calculated. Correlations that make electrons heavier are left out."], "structure": {"cell": {"a": 3.082, "b": 3.18, "c": 8.397}, "sites": [["Ti", "1a", 0, 0, 0], ["W", "1b", 0, 0.5, 0.4974], ["W", "1c", 0.5, 0, 0.2889], ["W", "1d", 0.5, 0.5, 0.7898], ["B", "1a", 0, 0, 0.7084], ["B", "1b", 0, 0.5, 0.2022], ["B", "1c", 0.5, 0, 0.5832], ["B", "1d", 0.5, 0.5, 0.0817]], "relaxed_in": "r²SCAN", "starting_structure": "a calculated one, made by putting other elements into a structure from the Materials Project or the Crystallography Open Database and relaxing it with the learned potential PET-OMat"}, "values": {"plasma_frequency_eV": 5.33, "rms_fermi_velocity_1e5_m_per_s": 5.69, "resistivity_times_mean_free_path_1e-16_ohm_m2": 10.9, "lowest_plasma_frequency_eV": 4.69, "highest_plasma_frequency_eV": 5.87, "resistivity_times_mean_free_path_along_best_axis_1e-16_ohm_m2": 9.47, "resistivity_times_mean_free_path_along_worst_axis_1e-16_ohm_m2": 13.5}, "ground_state": {"method": "r²SCAN", "program": "dft", "energy_above_hull_meV_per_atom": 10, "magnetic_order": "none"}, "notes_on_the_results": {"notes": ["The plasma frequency is 5.87 eV along c, 5.36 along a and 4.69 along b, with a root mean square of 5.33. On their own k-mesh, these sums have 0.35 states per eV and atom at the Fermi level.", "The resistivity times λ is 9.47 × 10⁻¹⁶ Ω m² along c, 10.4 along a and 13.5 along b, with a harmonic mean of 10.9."]}, "run_times": {"this_property": ["r²SCAN single point with band energies (8 atoms, 528 k-points, bands at 168 k-points): 17 s on 4 vCPUs (AMD EPYC).", "r²SCAN single point with band energies, 2 runs (8 atoms, 528 k-points): 10 s (bands at 320 k-points) and 11 s (bands at 420 k-points) on 16 vCPUs (AMD EPYC).", "BoltzTraP2, band interpolation and Boltzmann transport, 2 runs (8 atoms, 4 bands): 10 s (168 irreducible k-points) and 15 s (420 irreducible k-points) on 4 vCPUs (AMD EPYC).", "Together these used 8.4 vCPU-minutes."]}}